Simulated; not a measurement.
{"property": "binding energies and charge levels of a defect pair", "host": "germanium", "formula": "Ge", "space_group": "Fd-3m", "defect": "Bi on a site of Ge next to Bi on a site of Ge", "symbol": "Bi_Ge–Bi_Ge", "method": "The defects' values and the gaps are calculated by DFT, and not measured. The main ones are the hybrid HSE06's, with r²SCAN's beside them where those were obtained. The program is the DFT code, a plane-wave PAW code, at 420 eV, with one mean-value k-point in each supercell. In every functional the cell is held at r²SCAN's lattice, and the host's sites and the distances between them are r²SCAN's. At each charge r²SCAN relaxed many starts in the small cell (sites, bonds made or broken, spins and random moves), and the best of those in the main cell. HSE06 then relaxed the best few at the charges that might be stable, with further starts where a carrier might settle on one atom. In the main cell the lowest states' energies add r²SCAN's change from that k-point to a 2×2×2 mesh. Charged cells have Kumagai and Oba's correction (Phys. Rev. B 89, 195205), by our own code, with the static permittivity. Band edges are the perfect crystal's in the same functional, a hybrid's from a coarse mesh plus r²SCAN's change to a fine one, and they aren't shifted to the measured gap. As a check of the size, r²SCAN's lowest structures were relaxed again in the large cell. There is no spin–orbit coupling, dispersion term or vibrational energy. Each run's spin is collinear and fixed. Open shells with no net spin were tried only on dangling bonds in a covalent crystal, or where some moments had turned over by themselves. Holes on separate anions were mostly tried only with parallel spins, so their net spin is undecided.", "known_error": "Against 60 measured levels of pairs, most of them in Si and none a deep one in an oxide, this method's HSE06 missed by 0.09 eV on average and by at most 0.42, so close levels or spins may be in the wrong order, and 14 of the 60 came out metastable or at or beyond a band's edge. Against 18 measured binding energies HSE06 missed by 0.21 eV on average and by at most 0.74, nearly always binding too strongly. Other functionals' values weren't checked against measurements. Levels in wide-gap oxides and nitrides are probably less sure, since they move with the share of exact exchange. The large cell moved about 95% of r²SCAN's levels and bindings by 0.09 eV or less, though it tends to move a layered host's further. Searching 61 defects again, with three times the random moves, found a lower state in HSE06 for 5 of them, by 0.2 to 0.5 eV, and at 7 of 183 stable charges.", "definitions": "The two parts are nearest neighbours of their kinds of site, and an interstitial lies beside its partner or on an atom beside it. A binding energy is the separate parts' energy less the pair's, so it's positive where they attract. At a fixed charge the parts share it in the cheapest way that their counted states allow, which may leave a hole (h⁺) or an electron (e⁻) to the crystal. At a given Fermi level each has its own stable charge, and electrons come and go at that level. A neutral defect is the lowest of its neutral state and its charged ones with their carriers given to the crystal, at the band's edge or self-trapped. Each charge has the lowest sites, shape and spin that were found for it, so a level may join states on unlike sites. Levels are thermodynamic. Stable charges, structures and unlabelled values are HSE06's. A level at or just beyond an edge is of a localised state, and may lie inside the real gap, above all where HSE06's is too narrow. Another functional's values are for the same charges, from its own valence band, and may lie outside its own gap. They're left out where no such state was obtained in it, or its lowest isn't counted. A state isn't counted if a carrier has over 30% of its weight spread on the far half of the atoms, so shallow, hydrogen-like levels are missing, and such a donor or acceptor shows as charged across the gap. Nor is one in which the host breaks down at an extreme charge, by joining its anions with more holes than the parts bring or by further atoms leaving their sites, though most that have a milder charge's shape do count, as do most pairs with v_O at +2. Such states weren't searched in full. A state's energy is its cell's less the perfect cell's, with its electrons exchanged at the valence band's top and no reservoir for its atoms. Its nearest atoms are in Å from its middle. An atom's moment is the spin in its share of the cell, which can be a neighbour's dangling bond's. A small v is a vacancy.", "notes_with_values_in_HSE06_unless_they_name_another_method": [], "band_gap_eV": {"HSE06": 0.75, "r2SCAN": 0.35}, "binding_energies": {"at_fixed_charge": [{"reaction": "Bi_Ge(+1) + Bi_Ge(+1) → Bi_Ge–Bi_Ge(+2)", "binding_eV": {"HSE06": -0.35, "r2SCAN": -0.33, "r2SCAN_in_the_large_cell": -0.33}}, {"reaction": "Bi_Ge(+1) + Bi_Ge(+1) + 2 e⁻ → Bi_Ge–Bi_Ge(0)", "binding_eV": {"HSE06": 0.24}}], "by_fermi_level_in_HSE06": [{"fermi_level": "the valence band's top", "reaction": "Bi_Ge(+1) + Bi_Ge(+1) → Bi_Ge–Bi_Ge(+2)", "binding_eV": {"HSE06": -0.35}}, {"fermi_level": "mid-gap", "reaction": "Bi_Ge(+1) + Bi_Ge(+1) → Bi_Ge–Bi_Ge(+2)", "binding_eV": {"HSE06": -0.35}}, {"fermi_level": "the conduction band's bottom", "reaction": "Bi_Ge(+1) + Bi_Ge(+1) + 2 e⁻ → Bi_Ge–Bi_Ge(0)", "binding_eV": {"HSE06": 0.24}}], "between_neutral_defects_in_HSE06": {"binding_eV": {"HSE06": 0.24}, "with_their_carriers_in_the_crystal": ["Bi_Ge(+1)"]}, "further_apart_in_r2SCAN": {"charge": 2, "about": "Some pairings beyond nearest neighbours, on the nearest pair's kinds of site, each relaxed once at its spin, with no search. A negative energy means that it's bound more strongly.", "pairings": [{"sites_apart_Å": 4.01, "energy_above_the_nearest_pair_eV": {"r2SCAN": -0.09}}, {"sites_apart_Å": 4.71, "energy_above_the_nearest_pair_eV": {"r2SCAN": -0.15}}, {"sites_apart_Å": 5.68, "energy_above_the_nearest_pair_eV": {"r2SCAN": -0.17}}]}}, "stable_charges_in_HSE06": [2, 0], "charge_transition_levels": [{"transition": "(+2/0)", "above_valence_band_eV": {"HSE06": 0.46, "r2SCAN": 0.28, "r2SCAN_in_the_large_cell": 0.3}, "below_conduction_band_in_HSE06_eV": 0.29}], "parts_alone": {"Bi_Ge": {"stable_charges_in_HSE06": [1], "charge_transition_levels": []}}, "states": [{"method": "HSE06, with r²SCAN's change to the finer mesh in its energy", "charge": 2, "stable_for_fermi_levels_eV": [0.0, 0.46], "net_spin_μB": 0, "structure": "One Bi lies on a 4-fold site of Ge, with 3 Ge at 2.68 to 2.69 Å and 1 Bi at 2.90 Å. One Bi lies on a 4-fold site of Ge, with 3 Ge at 2.68 Å and 1 Bi at 2.90 Å. Those two atoms are 2.90 Å apart.", "energy_eV": {"HSE06": -16206.866}, "of_which_Kumagai_Oba_correction_eV": 0.443, "nearest_atoms": ["Bi 0.83 -0.84 0.84", "Bi -0.83 0.84 -0.84", "Ge -2.30 2.29 0.87", "Ge 2.30 -2.29 -0.87", "Ge 2.30 0.87 2.29", "Ge -2.30 -0.87 -2.29", "Ge 0.88 2.30 -2.30", "Ge -0.88 -2.30 2.30"]}, {"method": "HSE06, with r²SCAN's change to the finer mesh in its energy", "charge": 0, "stable_for_fermi_levels_eV": [0.46, 0.75], "net_spin_μB": 0, "structure": "One Bi lies between the sites, with 6 Ge at 2.66 to 3.20 Å and 1 Bi at 3.34 Å. One Bi lies 0.37 Å from a 4-fold site of Ge, with 3 Ge at 2.71 Å and 1 Bi at 3.34 Å. A 4-fold site of Ge is empty, 1.26 Å from the Bi and 2.09 Å from the Bi. Those two atoms are 3.34 Å apart.", "energy_eV": {"HSE06": -16205.951}, "of_which_Kumagai_Oba_correction_eV": 0, "nearest_atoms": ["Bi 0.89 0.89 -0.89", "Bi -1.04 -1.05 1.05", "Ge 1.73 1.73 1.49", "Ge 1.73 -1.49 -1.73", "Ge -1.49 1.73 -1.73", "Ge 0.21 -2.74 2.74", "Ge -2.74 -2.74 -0.21", "Ge -2.74 0.21 2.74", "Ge 3.08 0.10 -3.08", "Ge 0.10 3.08 -3.08", "Ge 3.08 3.08 -0.10"], "next_state_found": {"method": "HSE06", "higher_by_eV": {"HSE06": 0.47}, "net_spin_μB": 0, "structure": "One Ge lies between the sites, with 4 Ge at 2.43 to 2.99 Å and 1 Bi at 2.68 Å. One Bi lies 0.45 Å from a 4-fold site of Ge, with 4 Ge at 2.71 to 3.45 Å. One Bi lies on a 4-fold site of Ge, with 4 Ge at 2.68 to 2.70 Å. A 4-fold site of Ge is empty, 1.45 Å from the Ge, 2.01 Å from the Bi and 2.52 Å from the Bi."}}], "search": {"charges_tried": [-2, -1, 0, 1, 2, 3, 4], "r2SCAN_relaxations_in_the_small_cell": 339, "r2SCAN_relaxations_in_the_main_cell": 22, "HSE06_relaxations": 4}, "host_crystal": {"lattice": "relaxed in r²SCAN", "primitive_cell_Å": ["0.0000 2.8377 -2.8377", "-2.8373 -2.8377 0.0000", "0.0000 2.8377 2.8377"], "atoms_Å": ["Ge -2.1280 0.7094 -2.1283", "Ge -0.7093 2.1283 2.1283"], "static_permittivity_in_r2SCAN_xx_yy_zz": [17.6, 17.6, 17.6], "supercells": {"small": {"atoms": 64, "nearest_image_Å": 11.3}, "main": {"atoms": 216, "nearest_image_Å": 17.0, "matrix": [[3, 6, 3], [3, 0, 3], [3, 0, -3]], "k_point": [0.23, -0.23, -0.25]}, "large": {"atoms": 440, "nearest_image_Å": 23.7}}}, "run_times": ["search of many r²SCAN relaxations, four at a time, in the small cell, 9 runs (64 atoms): 660 to 2,527 s each on 16 vCPUs (AMD EPYC).", "r²SCAN relaxation, in the main cell: 79 s on 32 vCPUs (AMD EPYC).", "r²SCAN relaxation, in the main cell, 25 runs: 7 to 18 s each on one H100.", "HSE06 band edges, in the primitive cell (2 atoms): 10 s on 32 vCPUs (AMD EPYC).", "r²SCAN band edges, in the primitive cell, 2 runs (2 atoms): 6 to 20 s each on 32 vCPUs (AMD EPYC).", "HSE06 relaxation, in the main cell, 5 runs: 16 to 21 s each on one H100.", "r²SCAN single point, in the main cell on 2×2×2 k-points: 239 s on 32 vCPUs (AMD EPYC).", "r²SCAN single point, in the main cell on 2×2×2 k-points, 9 runs: 11 to 21 s each on one H100.", "r²SCAN single point, in the main cell, 2 runs: 5 s each on one H100.", "r²SCAN relaxation, in the large cell, 3 runs: 14 to 20 s each on one H100."]}